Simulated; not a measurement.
{"formula": "Ti2O3", "space_group": "R-3c", "property": "relaxed structure and ground state", "method": {"name": "SCAN", "program": "VASP 6.6.1", "in_general": "The crystal is relaxed with density functional theory in VASP, a plane-wave PAW code, using SCAN, a meta-GGA functional, with spin. DFT starts from a learned potential's guess (PET-MAD or PET-OMat) where that lies near the starting structure, and from the starting structure too where the guess goes far. A few collinear magnetic orders are tried wherever a moment survives, and the relaxation keeps the starting symmetry unless such an order lowers it. All this is at 0 K, for perfectly ordered crystals, without zero-point energy, spin–orbit coupling, a Hubbard U or long-range dispersion forces. VASP gives the energies, forces and stresses, and our own optimiser moves the atoms and the cell, with the stress corrected for the finite cutoff."}, "structure": {"cell": {"a": 5.09, "c": 13.715}, "sites": [["Ti", "12c", 0, 0, 0.1561], ["O", "18e", 0.3153, 0, 0.25]], "relaxed_in": "SCAN", "starting_structure": "a measured one from the Crystallography Open Database", "before_relaxation": {"space_group": "R-3c", "cell": {"a": 5.149, "c": 13.642}, "sites": [["Ti", "12c", 0, 0, 0.155], ["O", "18e", 0.317, 0, 0.25]]}}, "values": {"volume_Å3_per_atom": 10.26, "density_g_per_cm3": 4.65, "formation_energy_eV_per_atom": -3.205, "band_gap_eV": 0.0, "magnetic_order": "none"}, "measured": ["Measured at an unlisted temperature: a = 5.149 Å and c = 13.642 Å (Zeitschrift für Kristallographie 117, 235, 1962; COD 9008082). The relaxed volume is 1.8% smaller. In the measured cell, the relaxed fractional coordinates put every atom within 0.02 Å of its measured place."], "notes_on_the_results": {"notes": ["Relaxed Ti₂O₃: space group R-3c, 10 atoms in the primitive cell, 10.26 Å³ per atom, 4.65 g/cm³", "Neighbours: Ti has 6 O (3 at 2.01 and 3 at 2.06 Å) and 1 Ti at 2.57 Å [TiO₆ octahedron, angles 85 to 97°]. O has 4 Ti (2 at 2.01 and 2 at 2.06 Å).", "Formation energy: −3.205 eV per atom, from ω-Ti (space group P6/mmm, ferrimagnetic in SCAN, unlike the real metal; SCAN puts this form 27 meV per atom lower than hcp Ti) and O₂ molecules.", "Magnetism: no moments. No lower state came from starting with parallel or opposed spins.", "Band gap (SCAN): none, as the valence and conduction bands overlap, by at least 0.32 eV. The density of states at the Fermi level, averaged over about 0.1 eV, is 0.20 per eV per atom."]}, "run_times": {"this_calculation": ["VASP, SCAN single point, 8 runs (10 atoms): from 68 s (5×5×5 k-mesh, light settings) to 4.1 min (448 k-points) on 4 vCPUs (Intel Xeon), summing to 19 min.", "VASP, SCAN single point, 2 runs (20 atoms, 64 k-points, spin-polarised, light settings): 4.4 to 7.0 min each on 16 vCPUs.", "The learned potential PET-OMat, finite-difference Hessian to precondition DFT's relaxation (10 atoms): 13 s on 4 vCPUs (AMD EPYC).", "VASP, SCAN relaxation (10 atoms, 6×6×6 k-mesh, 4 steps): 3.0 min on 16 vCPUs (Intel Xeon).", "VASP, SCAN single point with band energies (10 atoms, 448 k-points, bands at 586 k-points): 9.4 min on 16 vCPUs (Intel Xeon).", "Together these used 7.6 vCPU-hours."]}}